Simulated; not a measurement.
{"series": "Core levels after adsorption of the hydrides of Ge, As, Se and Br on bare Ir(111)", "what_changes": "the element", "about": "These values are gathered from the members' own records, and the series may have further members that aren't given here. A pair of members is compared in the methods that have both. The methods disagree on it if two put it in opposite orders, each by more than any stated margin, and it's otherwise too close to tell if one is within that margin. Signs are counted likewise. A percentage is null where the mean size is within the margin. Agreement between methods doesn't show that they're right.", "quantities": [{"quantity": "shift of the named atom's line from the free molecule's, in eV", "methods_and_checks": ["Plane-wave PAW DFT in VASP 6.6.1, as the difference of total energies with and without a core hole, corrected on a surface for the hole's periodic images. Each functional takes the same structure, which r²SCAN+rVV10 in our DFT code relaxed, mostly from a learned potential's proposal. Each element's binding energies are tied to one measured line, so the functionals' agreement on their size shows little, and it's their changes between members that test them. The runs have a frozen core, and on our test molecules r²SCAN's 2p shifts of Al, Si, P and S were on average 6 to 7% larger than all-electron PySCF's, by up to 0.6 eV, and some metals' were off by as large a share or more. A small shift whose initial- and final-state parts nearly cancel can be off by a larger one. A member with unlike atoms of an element gives the sort that its note names. Unless the quantity names an element, that atom can be of another element from one member to the next, as the one that binds comes first. Outside metals each face has its own zero, its vacuum level, so a change of binding energy between faces includes that of their potentials, and spectra wouldn't show it as it stands. Members can differ in their site and coverage, and their own records have the known errors."], "members": [{"member": "AsH3", "note": "3d5/2 of As in AsH3, bonded to 3 H, and to Ir of the surface; counted from free AsH3's As bonded to 3 H; its sort is unchecked against measurements", "r²SCAN": -0.76, "RPBE": -0.97, "PBEsol": -0.76}, {"member": "H2Se", "note": "3d5/2 of Se in H2Se, bonded to 2 H, and to Ir of the surface; counted from free H2Se's Se bonded to 2 H; its sort is unchecked against measurements", "r²SCAN": -0.72, "RPBE": -0.93, "PBEsol": -0.72}, {"member": "HBr", "note": "3d5/2 of Br in HBr, bonded to H, and to Ir of the surface; counted from free HBr's Br bonded to H", "r²SCAN": -1.33, "RPBE": -1.55, "PBEsol": -1.34}], "agreement": {"margin": 0.1, "all methods": {"on_each_member's_sign": {"agree": 3, "disagree": 0}, "on_each_pair's_order": {"agree": 2, "disagree": 0, "too_close_to_tell": 1}}, "RPBE against r²SCAN": {"on_each_member's_sign": {"agree": 3, "disagree": 0}, "on_each_pair's_order": {"agree": 2, "disagree": 0, "too_close_to_tell": 1}, "mean_difference": -0.213, "mean_absolute_difference_as_percent_of_the_mean_size": 22.8, "mean_absolute_difference_in_changes_between_members_as_percent_of_their_mean_size": 1.6}, "PBEsol against r²SCAN": {"on_each_member's_sign": {"agree": 3, "disagree": 0}, "on_each_pair's_order": {"agree": 2, "disagree": 0, "too_close_to_tell": 1}, "mean_difference": -0.00333, "mean_absolute_difference_as_percent_of_the_mean_size": 0.4, "mean_absolute_difference_in_changes_between_members_as_percent_of_their_mean_size": 1.6}}}, {"quantity": "shift from the substrate's own line, of a surface atom that the species has changed, in eV", "methods_and_checks": ["Plane-wave PAW DFT in VASP 6.6.1, as the difference of total energies with and without a core hole, corrected on a surface for the hole's periodic images. Each functional takes the same structure, which r²SCAN+rVV10 in our DFT code relaxed, mostly from a learned potential's proposal. Each element's binding energies are tied to one measured line, so the functionals' agreement on their size shows little, and it's their changes between members that test them. The runs have a frozen core, and on our test molecules r²SCAN's 2p shifts of Al, Si, P and S were on average 6 to 7% larger than all-electron PySCF's, by up to 0.6 eV, and some metals' were off by as large a share or more. A small shift whose initial- and final-state parts nearly cancel can be off by a larger one. A member with unlike atoms of an element gives the sort that its note names. Unless the quantity names an element, that atom can be of another element from one member to the next, as the one that binds comes first. Outside metals each face has its own zero, its vacuum level, so a change of binding energy between faces includes that of their potentials, and spectra wouldn't show it as it stands. Members can differ in their site and coverage, and their own records have the known errors."], "members": [{"member": "AsH3", "note": "4f7/2 of surface Ir bonded to 9 Ir, and to As of the species; its sort is unchecked against measurements", "r²SCAN": -0.12, "RPBE": -0.13, "PBEsol": -0.15}, {"member": "H2Se", "note": "4f7/2 of surface Ir bonded to 9 Ir, and to Se of the species; its sort is unchecked against measurements", "r²SCAN": -0.16, "RPBE": -0.17, "PBEsol": -0.17}, {"member": "HBr", "note": "4f7/2 of surface Ir bonded to 9 Ir, and to Br of the species", "r²SCAN": -0.28, "RPBE": -0.29, "PBEsol": -0.27}], "agreement": {"margin": 0.1, "all methods": {"on_each_member's_sign": {"agree": 3, "disagree": 0}, "on_each_pair's_order": {"agree": 1, "disagree": 0, "too_close_to_tell": 2}}, "RPBE against r²SCAN": {"on_each_member's_sign": {"agree": 3, "disagree": 0}, "on_each_pair's_order": {"agree": 2, "disagree": 0, "too_close_to_tell": 1}, "mean_difference": -0.01, "mean_absolute_difference_as_percent_of_the_mean_size": 5.4, "mean_absolute_difference_in_changes_between_members_as_percent_of_their_mean_size": 0.0}, "PBEsol against r²SCAN": {"on_each_member's_sign": {"agree": 3, "disagree": 0}, "on_each_pair's_order": {"agree": 1, "disagree": 0, "too_close_to_tell": 2}, "mean_difference": -0.01, "mean_absolute_difference_as_percent_of_the_mean_size": 8.9, "mean_absolute_difference_in_changes_between_members_as_percent_of_their_mean_size": 25.0}}}]}